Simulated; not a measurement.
{"formula": "Sr2AgSi", "space_group": "P2_1/m", "property": "plasma frequency and Fermi velocity", "method": {"name": "r²SCAN", "program": "The DFT code and BoltzTraP2 26.3.1", "known_error": "In our tests on 28 metals, its plasma frequencies missed the measured ones by 13% in the median and were mostly too high, most of all in the magnets Fe and FeSn, at 1.7 and 2.6 times the measured."}, "notes": ["BoltzTraP2 interpolated the bands from 248 irreducible k-points. The sums over the Fermi surface are at 300 K, without spin–orbit coupling. The plasma frequency is Drude's, unscreened. All electrons are taken to have one mean free path λ, which isn't calculated. Correlations that make electrons heavier are left out."], "values": {"plasma_frequency_eV": 2.35, "rms_fermi_velocity_1e5_m_per_s": 3.17, "resistivity_times_mean_free_path_1e-16_ohm_m2": 30.1, "lowest_plasma_frequency_eV": 1.6, "highest_plasma_frequency_eV": 2.98, "resistivity_times_mean_free_path_along_best_axis_1e-16_ohm_m2": 19.8, "resistivity_times_mean_free_path_along_worst_axis_1e-16_ohm_m2": 62.6}, "structure": {"cell": {"a": 6.211, "b": 4.633, "c": 8.878, "beta": 109.16}, "sites": [["Sr", "2e", 0.2066, 0.25, 0.4318], ["Sr", "2e", 0.7154, 0.25, 0.926], ["Ag", "2e", 0.6727, 0.25, 0.2736], ["Si", "2e", 0.1569, 0.25, 0.7852]], "relaxed_in": "r²SCAN", "starting_structure": "a calculated one from the Alexandria database"}, "ground_state": {"method": "r²SCAN", "program": "dft", "energy_above_hull_meV_per_atom": 57, "magnetic_order": "none"}, "notes_on_the_results": {"notes": ["The plasma frequency is 2.98 eV along b, 2.28 along a and 1.60 normal to the ab plane, with a root mean square of 2.35. On their own k-mesh, these sums have 0.64 states per eV and atom at the Fermi level.", "The resistivity times λ is 19.8 × 10⁻¹⁶ Ω m² along b, 30.0 at 5° from a and 62.6 at 5° from the normal to the ab plane, with a harmonic mean of 30.1."]}, "run_times": {"this_property": ["r²SCAN single point with band energies, 3 runs (8 atoms, 200 k-points): from 10 s (bands at 92 k-points) to 20 s (bands at 320 k-points) on 16 vCPUs, summing to 41 s.", "BoltzTraP2, band interpolation and Boltzmann transport, 2 runs (8 atoms, 5 bands): 3 s (92 irreducible k-points) and 4 s (248 irreducible k-points) on 4 vCPUs (AMD EPYC).", "Together these used 11 vCPU-minutes."]}}